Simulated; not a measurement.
{"formula": "Pd5Sb2Te2", "space_group": "C2/m", "property": "orbital make-up of the electronic states", "method": {"name": "r²SCAN, with Löwdin's projections of the states", "program": "our DFT code", "known_error": "In our tests on 61 crystals, our DFT code and VASP agreed within 0.05 eV on a centre and 1 point on a share nine times in ten, but another choice of orbitals often changes a share by 10 to 60% of itself, and typically moves a centre by 0.1 eV, or by 0.3 for an early metal's d and 0.7 for a metal's p."}, "notes": ["Our DFT code projects the states on free atoms' orbitals, made orthogonal by Löwdin's method, and our own script averages over energy, so counts and shares are approximate.", "A shell's centre is the mean energy of the middle 80% of its filled states, over all its element's atoms, and its marks are the means around their 10% and 90% points. Its count includes its share of the bonds, so a formally empty shell has one too.", "Energies are from the Fermi level, and states are counted down to −12 eV, or −17 for Sb 5s, Sb 5p, Te 5s and Te 5p. A shell may have gaps between its marks, so its centre is a mean and needn't be a level. Weight in a distant band can pull a mark far out, and the centre too.", "Densities of states are of both spins, and are converged to about 5%, except beside narrow peaks and in dips. Those at the Fermi level are averaged over about 0.1 eV, so beside a steep edge they take in its tail.", "The rest of the states lies in shells that aren't named, such as most elements' outer s, or in no orbital, as between the atoms. Most metals' empty p shells aren't projected on, so their neighbours' counts and shares take in part of that weight.", "These states are calculated without spin–orbit coupling, which would split Sb 5p and Te 5p."], "values": {"filled_shells": {"Pd 4d": {"electrons_per_atom": 9.3, "centre_eV": -3.26, "lower_mark_eV": -5.1, "upper_mark_eV": -1.7}, "Sb 5s": {"electrons_per_atom": 1.7, "centre_eV": -9.69, "lower_mark_eV": -11.3, "upper_mark_eV": -2.5}, "Sb 5p": {"electrons_per_atom": 3.2, "centre_eV": -3.91, "lower_mark_eV": -6.2, "upper_mark_eV": -0.7}, "Te 5s": {"electrons_per_atom": 1.8, "centre_eV": -11.89, "lower_mark_eV": -12.9, "upper_mark_eV": -5.6}, "Te 5p": {"electrons_per_atom": 4.1, "centre_eV": -3.79, "lower_mark_eV": -5.9, "upper_mark_eV": -0.8}}, "states_at_the_fermi_level_per_eV_per_atom": 0.41, "mean_states_per_eV_per_atom_in_ranges_from_the_fermi_level": {"−1.5 to 0 eV": 0.54, "−0.3 to 0 eV": 0.45, "0 to 0.3 eV": 0.47, "0 to 1.5 eV": 0.49}, "shares_at_the_fermi_level_percent": {"Pd 4d": 37, "Sb 5p": 25, "Te 5p": 25, "Sb 5s": 3, "Te 5s": 2, "the rest": 8}, "states_at_the_fermi_level_per_eV_per_atom_of_its_element": {"Pd 4d": 0.28, "Sb 5s": 0.057, "Sb 5p": 0.47, "Te 5s": 0.034, "Te 5p": 0.46}}, "structure": {"cell": {"a": 12.97, "b": 4.081, "c": 8.76, "beta": 123.24}, "sites": [["Pd", "2a", 0, 0, 0], ["Pd", "4i", 0.1001, 0, 0.7839], ["Pd", "4i", 0.4095, 0, 0.7162], ["Sb", "4i", 0.351, 0, 0.9773], ["Te", "4i", 0.1382, 0, 0.512]], "relaxed_in": "r²SCAN", "starting_structure": "a calculated one from the Alexandria database"}, "ground_state": {"method": "r²SCAN", "program": "our DFT code", "energy_above_hull_meV_per_atom": 90, "magnetic_order": "none"}, "notes_on_the_results": {"notes": ["Within 1.5 eV of the Fermi level the density of states, per eV and atom and averaged over about 0.1 eV, is highest (0.70) at −1.45 eV. Within 1.5 eV of the Fermi level it is lowest (0.35) at the upper end of that range."]}, "run_times": {"this_property": ["Our DFT code, r²SCAN single point with density of states (9 atoms, 10×10×10 k-mesh, 18×18×18 k-mesh for the density of states): 3.8 min on 16 vCPUs (Intel Xeon)."]}}